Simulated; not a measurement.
{"formula": "Cu2Mg2(PO4)2(OH)2·5H2O", "space_group": "C2/c", "property": "magnetic ground state among collinear orders", "method": {"name": "r²SCAN+rVV10", "program": "dft", "known_error": "On insulators without a U in our tests, it told rightly whether a magnet has a net moment or is an antiferromagnet in 124 of 135, missed measured ordered moments by 0.4 μB on average, and gave an order to 9 of 22 that really have none. Its competing phases and elements may have used any of our builds. Put on one zero, their energies agreed within 0.13 meV per atom in nine of ten, but about one magnetic run in fifty ended in another state."}, "notes": ["The moments are spins alone, and a site's is that within a sphere whose radius is about 0.4 of its atom's shortest bond.", "A label such as O7 counts that element's sites, in the structure's order.", "Without a U, the gap in r²SCAN+rVV10 of a compound with moments on an open d shell can be several times too narrow."], "caution": "Some of these results are doubtful; see the notes after them.", "structure": {"cell": {"a": 22.185, "b": 5.006, "c": 10.439, "beta": 100.1}, "sites": [["Cu", "8f", 0.246, 0.149, 0.3682], ["Mg", "8f", 0.1204, 0.1578, 0.466], ["H", "8f", 0.005, 0.2157, 0.0668], ["H", "8f", 0.0195, 0.4477, 0.3589], ["H", "8f", 0.0368, 0.1894, 0.7681], ["H", "8f", 0.0943, 0.0679, 0.1689], ["H", "8f", 0.1047, 0.3176, 0.0877], ["H", "8f", 0.2297, 0.1046, 0.07], ["P", "8f", 0.1552, 0.3238, 0.7734], ["O", "4e", 0, 0.6994, 0.25], ["O", "8f", 0.0328, 0.2882, 0.4113], ["O", "8f", 0.0865, 0.135, 0.0786], ["O", "8f", 0.1142, 0.1036, 0.813], ["O", "8f", 0.1359, 0.3943, 0.6293], ["O", "8f", 0.1579, 0.4307, 0.3588], ["O", "8f", 0.2135, 0.0543, 0.5224], ["O", "8f", 0.2231, 0.2045, 0.7855]], "relaxed_in": "r²SCAN+rVV10", "starting_structure": "a calculated one from the Materials Project"}, "values": {"magnetic_order": "antiferromagnetic", "kind_of_order_is_decided_in_this_method": true, "net_moment_μB_per_formula_unit": 0.0, "site_moments_μB": {"Cu": [0.68, -0.68], "O7": [0.07, -0.07]}, "list_of_orders": [{"order": "the ground state's order (spins opposed in none of the Cu–Cu pairs at 2.91 Å, all at 3.53 Å and all at 10.75 Å)", "energy_meV_per_magnetic_atom": -15.3}, {"order": "spins opposed in none of the Cu–Cu pairs at 2.91 Å, all at 3.53 Å and none at 10.75 Å", "energy_meV_per_magnetic_atom": -15.3}, {"order": "spins opposed in all of the Cu–Cu pairs at 2.91 Å, all at 3.53 Å and all at 10.75 Å", "energy_meV_per_magnetic_atom": -8.4}, {"order": "spins opposed in all of the Cu–Cu pairs at 2.91 Å, all at 3.53 Å and none at 10.75 Å", "energy_meV_per_magnetic_atom": -8.4}, {"order": "parallel spins", "energy_meV_per_magnetic_atom": 0}]}, "ground_state": {"method": "r²SCAN+rVV10", "program": "dft", "energy_above_hull_meV_per_atom": 1}, "notes_on_the_results": {"notes": ["By their coarse meshes of k-points, the list's energies can be several meV off.", "The crystal's relaxation began in space group Cc with 66 atoms in the primitive cell, and ended within 0.03 Å of the higher symmetry of space group C2/c.", "Spins are parallel out to 2.91 Å, and opposed in all of the Cu–Cu pairs at 3.54 Å and in none at 4.84 Å. The spins form (001) layers 2.4 to 2.7 Å apart, two up and two down.", "This is the lowest state found from 16 collinear starts. The list's distances and energies, per Cu, are from rougher runs with fewer k-points, on the structure relaxed from parallel spins. With the two compared states relaxed and with the full k-points, this state lies 16.6 meV per Cu below parallel spins. The list leaves out further states, from −7.6 up."]}}